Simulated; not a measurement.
{"formula": "Bi4SiSe7", "space_group": "P-3m1", "property": "Seebeck coefficient against doping and temperature", "of": {"carriers": "holes"}, "method": {"name": "Boltzmann equation at a constant relaxation time, on r²SCAN's bands with spin–orbit coupling and without rVV10", "program": "The DFT code and BoltzTraP2 26.3.1", "known_error": "In our tests on six undoped semimetals at 300 K, it had the wrong sign in four, and missed the measured coefficients by 9 to 177 μV/K. In later tests with the DFT code on ScAs and WSi₂, whose bands overlap by over 1 eV, it had the right signs, and missed their small coefficients by up to 7 μV/K. In our tests on 18 doped crystals with gaps under 1 eV in r²SCAN, it missed 76 measured coefficients by 24 μV/K in the median, and nine in ten by under 100. Our checks add no k-points between the lines that a note describes, so a value can occasionally be off by several times what they show, above all where many bands cross near an edge, as in a supercell."}, "notes": ["The undoped values hang on the gap, and the coefficient above all on the assumption that electrons and holes have the same relaxation time.", "Each mass is that of one parabolic band with as many holes and the same conductivity or Seebeck coefficient. Those are of the holes alone, and count the undoped crystal's own among them.", "The values without an axis are for grains of all orientations side by side.", "While one sign of carrier conducts, the coefficient depends on how the relaxation time changes with energy, and not on its length. The second set of values has scattering in proportion to the density of states, which in doped crystals missed measurements by more, nearly always falling short, and sometimes had the wrong sign.", "The highest power factor is sought among the dopings of 10¹⁷ to 10²¹ per cm³ that give the coefficient the carriers' own sign, and leave the Fermi level within 0.5 eV of the gap.", "Doping only moves the Fermi level in the static crystal's bands, which is crude at 10²¹ per cm³. Phonon drag and polarons are left out, and whether the crystal can be so doped or so heated isn't calculated.", "The remaining notes are on the crystal's structure and ground state.", "The ground state's two gaps alone don't show whether spin–orbit coupling has inverted the bands.", "Without spin–orbit coupling, the gap in r²SCAN+rVV10 of a compound of Pb, Bi or Po can be far wider than the real one, as it is in PbTe and Bi₂Te₃.", "With spin–orbit coupling a gap in r²SCAN+rVV10 is usually too narrow, unless the bands are inverted, so it needn't be nearer the real one than the gap without."], "caution": "Some of these results are doubtful; see the notes after them.", "values": {"net_doping_per_cm3": [1e+18, 1e+19, 1e+20, 1e+21], "seebeck_coefficient_microvolt_per_K": {"300 K": [-8, 355, 224, 89], "600 K": [-78, -34, 229, 122], "900 K": [-84, -75, 41, 130]}, "seebeck_coefficient_with_scattering_by_density_of_states_microvolt_per_K": {"300 K": [-200, -193, 91, 17], "600 K": [-91, -106, -162, 19], "900 K": [-69, -73, -106, -71]}, "seebeck_coefficient_by_axis_microvolt_per_K": {"a": {"300 K": [-46, 357, 237, 95], "600 K": [-96, -57, 223, 125], "900 K": [-97, -89, 20, 131]}, "c": {"300 K": [194, 351, 184, null], "600 K": [148, 193, 257, null], "900 K": [135, 150, null, null]}}, "conductivity_over_relaxation_time_1e18_per_ohm_m_s": {"300 K": [0.17, 0.36, 3.0, 18], "600 K": [1.5, 1.4, 2.1, 14], "900 K": [3.7, 3.5, 3.1, 10]}, "conductivity_over_relaxation_time_by_axis_1e18_per_ohm_m_s": {"a": {"300 K": [0.22, 0.4, 3.4, 23], "600 K": [2.1, 1.9, 2.6, 17], "900 K": [5.2, 5.0, 4.2, 13]}, "c": {"300 K": [0.082, 0.28, 2.3, null], "600 K": [0.34, 0.38, 1.1, null], "900 K": [0.61, 0.63, null, null]}}, "undoped_seebeck_coefficient_microvolt_per_K": {"300 K": -110, "600 K": -82, "900 K": -85}, "undoped_seebeck_coefficient_with_scattering_by_density_of_states_microvolt_per_K": {"300 K": -172, "600 K": -89, "900 K": -69}, "undoped_seebeck_coefficient_by_axis_microvolt_per_K": {"a": {"300 K": -136, "600 K": -99, "900 K": -98}, "c": {"300 K": 68, "600 K": 143, "900 K": 133}}, "undoped_conductivity_over_relaxation_time_1e18_per_ohm_m_s": {"300 K": 0.21, "600 K": 1.6, "900 K": 3.7}, "undoped_conductivity_over_relaxation_time_by_axis_1e18_per_ohm_m_s": {"a": {"300 K": 0.27, "600 K": 2.2, "900 K": 5.2}, "c": {"300 K": 0.08, "600 K": 0.34, "900 K": 0.61}}, "undoped_carriers_of_each_sign_per_cm3": {"300 K": 1.1e+18, "600 K": 1.4e+19, "900 K": 4.7e+19}, "fermi_level_below_the_valence_band_top_eV": {"300 K": [-0.1, -0.05, 0.01, 0.1], "600 K": [-0.17, -0.15, -0.07, 0.07], "900 K": [-0.22, -0.21, -0.15, 0.03]}, "conductivity_mass_in_electron_masses": {"300 K": [0.83, 0.84, 0.94, 1.5], "600 K": [1.5, 1.5, 1.6, 2.1], "900 K": [2.2, 2.2, 2.3, 2.8]}, "seebeck_mass_in_electron_masses": {"300 K": [2.3, 2.4, 2.5, 3.2], "600 K": [2.6, 2.6, 2.6, 2.3], "900 K": [2.2, 2.2, 2.2, 1.9]}, "highest_power_factor_over_relaxation_time_1e10_W_per_m_K2_s": {"300 K": 18, "600 K": 24, "900 K": 18}, "doping_at_that_power_factor_per_cm3": {"300 K": 4e+20, "600 K": 5e+20, "900 K": 8e+20}, "seebeck_coefficient_at_that_power_factor_microvolt_per_K": {"300 K": 144, "600 K": 175, "900 K": 144}, "gap_of_these_bands_eV": 0.12}, "structure": {"cell": {"a": 4.093, "c": 22.798}, "sites": [["Bi", "2d", "1/3", "2/3", 0.152], ["Bi", "2d", "1/3", "2/3", 0.4143], ["Si", "1a", 0, 0, 0], ["Se", "1b", 0, 0, 0.5], ["Se", "2c", 0, 0, 0.2214], ["Se", "2d", "1/3", "2/3", 0.655], ["Se", "2d", "1/3", "2/3", 0.9355]], "relaxed_in": "r²SCAN+rVV10", "starting_structure": "a calculated one from the Alexandria database"}, "ground_state": {"method": "r²SCAN+rVV10", "program": "dft", "energy_above_hull_meV_per_atom": 112, "magnetic_order": "none"}, "notes_on_the_results": {"notes": ["The undoped crystal's own electrons and holes change the coefficient by 10 μV/K or more up to 10¹⁹ per cm³ at 300 K, up to 10²⁰ at 600 K and up to 10²¹ at 900 K, and the second set's often at heavier doping and lower temperature too. Those values, of which some even have their sign reversed, hang on the gap, and on giving electrons and holes the same relaxation time. r²SCAN usually makes a gap too narrow. HSE06 gives these bands a gap of 0.22 eV.", "The bands have a gap of 0.12 eV, against a gap of 0.62 eV without spin–orbit coupling. A narrow gap or an overlap can change much with the method, and these results with it.", "The sums count the calculated bands' states within 1.2 eV of the band edges, with BoltzTraP2's limit on the Fermi function's argument (fd._FD_XMAX) set to 60. For the second set, our script finds the mean squared velocity at each energy in bins of 0.005 meV, on up to eight randomly shifted k-meshes.", "BoltzTraP2 interpolated the bands from 801 k-points that symmetry leaves distinct, and misses further points near the edges by about 1 meV. The crystal's lattice planes lie up to 22.8 Å apart, so each k-point near a band edge was put on a line of 16 across the zone, at right angles to those planes. As a check, the sums were repeated with lines of half as many, and with a Fourier series that is smoother from one line to the next, and on a coarser mesh of the interpolated bands, each time with other random shifts. That changes the given tables of Seebeck coefficients and conductivities by 5% or less, with a coefficient's size taken as at least 86 μV/K and at most 500. Any that it changes by over 5%, or doesn't give, is null, as is an axis's coefficient wherever its conductivity is. So is any mass or power factor that rests on one, or itself changes by over 10%, or whose best doping isn't settled."]}, "run_times": {"this_property": ["r²SCAN single point, 2 runs (12 atoms): 6 s (36 k-points) and 10 s (144 k-points) on 4 vCPUs (AMD EPYC).", "r²SCAN single point with band energies (12 atoms, 144 k-points, bands at 72 k-points): 12 s on 16 vCPUs (AMD EPYC).", "r²SCAN single point with band energies, 2 runs (12 atoms, 144 k-points): 12 s (bands at 12 k-points) and 13 s (bands at 20 k-points) on 4 vCPUs (AMD EPYC).", "r²SCAN+SOC single point with band energies, 4 runs (12 atoms, 98 k-points): from 14 s (bands at 3 k-points) to 47 s (bands at 86 k-points) on 16 vCPUs (AMD EPYC), summing to 1.8 min.", "r²SCAN+SOC single point with band energies, 4 runs (12 atoms, 98 k-points): from 61 s to 4.7 min (both of those: bands at 175 k-points) on 16 vCPUs (Intel Xeon), summing to 11 min.", "BoltzTraP2, band interpolation and Boltzmann transport, 4 runs (12 atoms, 9 bands): from 25 s (405 irreducible k-points) to 59 s (801 irreducible k-points) on 4 vCPUs (AMD EPYC), summing to 2.7 min.", "Together these used 3.6 vCPU-hours."]}}